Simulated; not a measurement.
{"formula": "Fr2MnI6", "space_group": "Fm-3m", "property": "electric field gradients and quadrupole couplings", "method": {"name": "r²SCAN+U+rVV10 (U = 1.7 eV on Mn)", "program": "dft", "known_error": "In our tests on 74 crystals, none a known magnet or with a U, 83 quadrupole couplings lay typically 10% from the measured ones, but small ones can be far off, and in four salts with nearly degenerate d orbitals Fe's Mössbauer splittings were mostly 1.6 to 3 times too large."}, "notes": ["The gradients are for atoms at rest. Vzz is the tensor's principal value of largest size. A coupling is the size of eQVzz/h, for the isotope's tabulated quadrupole moment Q (Stone, IAEA, INDC(NDS)-0833, 2021).", "Spin–orbit coupling is left out, which can move the gradients at and beside I. In our tests it moved some heavy elements' by next to nothing, and Bi's in Bi₂Se₃ by over half.", "The gradients are those of the magnetic state, whose order, uneven filling of the orbitals or slight distortion can give a site a gradient or an asymmetry that the structure's symmetry forbids. Where it makes a site's atoms differ, the largest is given. An NQR line leaves out the hyperfine field of that order, which would split it.", "The remaining notes are on the crystal's structure and ground state.", "Nearly all the compounds of Fr from which the hull is built are copies of like elements' compounds, so a missing competing phase is likelier than usual.", "r²SCAN+U+rVV10 can choose the wrong magnetic order, or give one to a crystal that really has none."], "caution": "The crystal's structure or ground state is in some doubt; see the notes after the results.", "values": {"sites": {"Fr": {"Vzz_1e21_V_per_m2": 0.0}, "Mn": {"Vzz_1e21_V_per_m2": 0.0}, "I": {"Vzz_1e21_V_per_m2": 48.8, "asymmetry": 0.0, "Vzz_axis": "along ⟨100⟩ (towards a neighbouring Mn)", "isotope": "127I", "quadrupole_coupling_size_MHz": 812, "highest_NQR_line_MHz": 244}}}, "structure": {"cell": {"a": 11.406}, "sites": [["Fr", "8c", 0.25, 0.25, 0.25], ["Mn", "4a", 0, 0, 0], ["I", "24e", 0.2439, 0, 0]], "relaxed_in": "r²SCAN+U+rVV10 (U = 1.7 eV on Mn)", "starting_structure": "a guess, made by putting other elements into another crystal's structure, with its cell estimated from like compounds, by learned potentials and a fit to DFT's volumes"}, "ground_state": {"method": "r²SCAN+U+rVV10", "program": "dft", "energy_above_hull_meV_per_atom": 74, "magnetic_order": "ferromagnetic", "kind_of_order_is_decided_in_this_method": false}, "notes_on_the_results": {"notes": ["Among the atoms of I, Vzz lies along 3 different directions.", "By Löwdin's projections, I's p orbital along the axis of Vzz holds 1.61 electrons, and the two across it 1.91 each on average. These counts move charge from anions to cations, so they compare only between sites with like neighbours, and to about 0.03 electron. In our tests such counts followed large changes of a gradient, but not always those of about 10%.", "The remaining notes are on the crystal's structure and ground state.", "The magnetic order is undecided, since the orders that were compared may have ended in different structures or states.", "The electrons with a U may settle in several states, and this is the lowest that a search found in this cell.", "The crystal comes out as a metal with its U, which suits insulators: a U favours moments, and an order of charges or orbitals that would open a gap can be missed."]}, "run_times": {"this_property": ["r²SCAN+U+rVV10 single point with electric field gradients, 2 runs (9 atoms, spin-polarised): 23 s (10×10×10 k-mesh) and 38 s (8×8×8 k-mesh) on 16 vCPUs.", "r²SCAN+U+rVV10 single point (9 atoms, 8×8×8 k-mesh, spin-polarised): 47 s on 16 vCPUs (Intel Xeon).", "Together these used 29 vCPU-minutes."]}}